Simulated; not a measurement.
{"formula": "Ba2AsF7", "space_group": "C2/c", "property": "relaxed structure and formation energy", "method": {"name": "r²SCAN", "program": "dft", "known_error": "On oxides and halides in our tests, it missed measured formation enthalpies by 0.07 eV per atom and volumes by 1% on average. Its competing phases and elements may have used one too. Put on one zero, their energies agreed within 0.13 meV per atom in nine of ten, but about one magnetic run in fifty ended in another state."}, "notes": ["A learned potential took the relaxation's first steps, and DFT finished it. No distortion of lower symmetry was looked for, except any that an order of spins or orbitals brings, so the crystal may be unstable against one.", "The hull is built from a list of measured and predicted phases of these elements, in the same method. Most of those were relaxed by a learned potential and then loosely by DFT, which in a few left the potential's cell as it was.", "A label such as F1 counts that element's sites, in the structure's order.", "The formation energy is relative to bcc Ba, black As (not its usual form) and F₂ molecules.", "Our list of phases has no other structure of this formula, so none was compared.", "The gap of a halide in r²SCAN is typically 25 to 35% too narrow, by our tests."], "structure": {"cell": {"a": 13.875, "b": 7.133, "c": 8.829, "beta": 129.64}, "sites": [["Ba", "8f", 0.1944, 0.0449, 0.1006], ["As", "4e", 0, 0.3895, 0.25], ["F", "4e", 0, 0.1363, 0.25], ["F", "8f", 0.0886, 0.344, 0.1452], ["F", "8f", 0.1661, 0.3507, 0.5078], ["F", "8f", 0.1542, 0.1754, 0.7921]], "relaxed_in": "r²SCAN", "before_relaxation": {"source": "a calculated one from the Alexandria database", "space_group": "C2/c", "cell": {"a": 14.281, "b": 7.304, "c": 8.954, "beta": 128.63}, "sites": [["Ba", "8f", 0.2012, 0.0425, 0.1074], ["As", "4e", 0, 0.3729, 0.25], ["F", "4e", 0, 0.1213, 0.25], ["F", "8f", 0.0897, 0.3344, 0.1465], ["F", "8f", 0.1617, 0.3433, 0.5047], ["F", "8f", 0.1635, 0.1708, 0.8024]]}}, "values": {"formation_energy_eV_per_atom": -3.371, "energy_above_hull_meV_per_atom": 50, "cohesive_energy_eV_per_atom": 4.68, "band_gap_eV": 5.99, "gap_is_direct": false, "least_direct_gap_eV": 6.03, "density_g_per_cm3": 4.76, "volume_Å3_per_atom": 16.82, "magnetic_order": "none", "dimensions_of_bonding": 3, "is_polar": false, "nearest_neighbours_Å": {"As–F": 1.81, "Ba–F": 2.58}, "neighbours": {"Ba": "9 F at 2.58 to 2.99 Å", "As": "5 F (1 at 1.81, 2 at 1.97 and 2 at 1.98 Å)", "F1": "1 As at 1.81 Å and 2 Ba at 2.81 Å", "F2": "1 As at 1.98 Å and 2 Ba at 2.75 and 2.76 Å", "F3": "1 As at 1.97 Å and 3 Ba (1 at 2.78, 1 at 2.89 and 1 at 2.99 Å)", "F4": "3 Ba (1 at 2.58, 1 at 2.60 and 1 at 2.62 Å)"}, "lowest_mixture_of_other_formulas": [{"formula": "BaAsF5", "space_group": "P-1", "share_of_atoms": 0.7, "formation_energy_eV_per_atom": -3.094, "structure_is_by_analogy": true}, {"formula": "BaF2", "space_group": "Fm-3m", "share_of_atoms": 0.3, "formation_energy_eV_per_atom": -4.183, "structure_is_from": "the Materials Project"}], "energy_above_that_mixture_meV_per_atom": 50}, "notes_on_the_results": {"notes": ["Through its 9 F, Ba shares faces with 2 Ba, edges with 4 Ba and 2 As, and corners with 1 Ba and 2 As. Through its 5 F, As shares edges with 4 Ba, and corners with 4 Ba.", "No moments survive from a start with parallel spins.", "The band gap is indirect, from Γ to the zone-boundary point k = (0.5, 0.5, 0). The least direct gap lies at a point near k = (0, 0.38, 0). Here k is in the reciprocal axes of the conventional cell."]}, "run_times": {"relaxation_and_ground_state": ["The learned potential PET-MAD, first guess at the structure, which DFT may not use (20 atoms): 15 s on 4 vCPUs (AMD EPYC).", "r²SCAN single point (20 atoms, 36 k-points, spin-polarised): 19 s on 4 vCPUs (AMD EPYC).", "r²SCAN single point (20 atoms, 135 k-points): 7 s on 16 vCPUs (AMD EPYC).", "r²SCAN relaxation (20 atoms, 36 k-points, 8 steps): 11 s on 16 vCPUs (AMD EPYC).", "r²SCAN single point with band energies, 2 runs (20 atoms, 36 k-points): 9 s (bands at 35 k-points) and 13 s (bands at 67 k-points) on 16 vCPUs (AMD EPYC).", "r²SCAN single point with band energies (20 atoms, 36 k-points, bands at 15 k-points): 13 s on 4 vCPUs (AMD EPYC).", "Together these used 14 vCPU-minutes."]}}